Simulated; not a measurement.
{"formula": "RhPtAs", "space_group": "F-43m", "property": "plasma frequency and Fermi velocity", "method": {"name": "r²SCAN", "program": "The DFT code and BoltzTraP2 26.3.1", "known_error": "In our tests on 28 metals, its plasma frequencies missed the measured ones by 13% in the median and were mostly too high, most of all in the magnets Fe and FeSn, at 1.7 and 2.6 times the measured."}, "notes": ["BoltzTraP2 interpolated the bands from 335 irreducible k-points. The sums over the Fermi surface are at 300 K, without spin–orbit coupling. The plasma frequency is Drude's, unscreened. All electrons are taken to have one mean free path λ, which isn't calculated. Correlations that make electrons heavier are left out."], "structure": {"cell": {"a": 5.783}, "sites": [["Rh", "4a", 0, 0, 0], ["Pt", "4b", 0.5, 0.5, 0.5], ["As", "4c", 0.25, 0.25, 0.25]], "relaxed_in": "r²SCAN", "starting_structure": "a calculated one from the Open Quantum Materials Database"}, "values": {"plasma_frequency_eV": 4.33, "rms_fermi_velocity_1e5_m_per_s": 3.63, "resistivity_times_mean_free_path_1e-16_ohm_m2": 13.8}, "ground_state": {"method": "r²SCAN", "program": "dft", "energy_above_hull_meV_per_atom": 85, "magnetic_order": "none"}, "notes_on_the_results": {"notes": ["On their own k-mesh, these sums have 0.88 states per eV and atom at the Fermi level."]}, "run_times": {"this_property": ["r²SCAN single point with band energies, 5 runs (3 atoms, 1,024 k-points): from 8 s (bands at 72 k-points) to 16 s (bands at 320 k-points) on 4 vCPUs (AMD EPYC), summing to 63 s.", "BoltzTraP2, band interpolation and Boltzmann transport, 3 runs (3 atoms, 5 bands): from 12 s (145 irreducible k-points) to 15 s (72 irreducible k-points) on 4 vCPUs (AMD EPYC), summing to 39 s.", "Together these used 6.8 vCPU-minutes."]}}